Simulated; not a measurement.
{"formula": "CaCo2O4", "space_group": "I4_1/a", "property": "electric field gradients and quadrupole couplings", "method": {"name": "r²SCAN+U (U = 2.3 eV on Co)", "program": "dft", "known_error": "In our tests on 74 crystals, none a known magnet or with a U, 83 quadrupole couplings lay typically 10% from the measured ones, but small ones can be far off, and in four salts with nearly degenerate d orbitals Fe's Mössbauer splittings were mostly 1.6 to 3 times too large."}, "notes": ["The gradients are for atoms at rest. Vzz is the tensor's principal value of largest size. A coupling is the size of eQVzz/h, for the isotope's tabulated quadrupole moment Q (Stone, IAEA, INDC(NDS)-0833, 2021).", "The gradients are those of the magnetic state, whose order, uneven filling of the orbitals or slight distortion can give a site a gradient or an asymmetry that the structure's symmetry forbids. Where it makes a site's atoms differ, the largest is given. An NQR line leaves out the hyperfine field of that order, which would split it.", "The remaining notes are on the crystal's structure and ground state.", "In our tests on oxides, the gap in r²SCAN with a U missed measured ones by 0.5 eV on average, and was about as often too wide as too narrow.", "r²SCAN+U can choose the wrong magnetic order, or give one to a crystal that really has none."], "caution": "The crystal's structure or ground state is in some doubt; see the notes after the results.", "values": {"sites": {"Ca": {"Vzz_1e21_V_per_m2": -1.64, "asymmetry": 0.0, "isotope": "43Ca", "quadrupole_coupling_size_MHz": 1.62, "highest_NQR_line_MHz": 0.347}, "Co": {"Vzz_1e21_V_per_m2": 6.92, "asymmetry": 0.28, "Vzz_axis": "at 67° to its shortest bond (to O)", "isotope": "59Co", "quadrupole_coupling_size_MHz": 70.3, "highest_NQR_line_MHz": 14.9}, "O": {"Vzz_1e21_V_per_m2": 6.93, "asymmetry": 0.75, "isotope": "17O", "quadrupole_coupling_size_MHz": 4.29, "highest_NQR_line_MHz": 1.18}}}, "structure": {"origin_choice": 2, "cell": {"a": 5.696, "c": 9.538}, "sites": [["Ca", "4a", 0, 0.25, 0.125], ["Co", "8d", 0, 0, 0.5], ["O", "16f", 0.1335, 0.0246, 0.3217]], "relaxed_in": "r²SCAN+U (U = 2.3 eV on Co)", "starting_structure": "a calculated one from the Materials Project"}, "ground_state": {"method": "r²SCAN+U", "program": "dft", "energy_above_hull_meV_per_atom": 103, "magnetic_order": "antiferromagnetic"}, "notes_on_the_results": {"notes": ["By Löwdin's projections, Co's d orbitals hold 7.13 electrons, and dxy + dx²−y² − (dxz + dyz)/2 − dz² is +0.04, with z along the axis of Vzz. These counts move charge from anions to cations, so they compare only between sites with like neighbours, and to about 0.03 electron. A positive imbalance makes Vzz more positive, but uneven p orbitals, which aren't counted, often outweigh it.", "The remaining notes are on the crystal's structure and ground state.", "The crystal lies 103 meV per atom above another structure of this formula, one from the Materials Project in space group Pmmn.", "Another structure of this formula, one from the Materials Project in space group Pnma, lies 64 meV per atom below the crystal.", "The electrons with a U may settle in several states, and this is the lowest that a search found in this cell."]}, "run_times": {"this_property": ["r²SCAN+U single point with electric field gradients (14 atoms, 245 k-points, spin-polarised): 41 s on 16 vCPUs (Intel Xeon).", "r²SCAN+U single point (14 atoms, 245 k-points, spin-polarised): 50 s on 16 vCPUs (Intel Xeon).", "Together these used 24 vCPU-minutes."]}}